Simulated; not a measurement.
{"series": "Exchange of hydroxide, oxide or water for C₂H₂O₄, to give Ge(IV) with n × oxalate, at a net charge of −1", "what_changes": "the number of ligands, n", "about": "These values are gathered from the members' own records, and the series may have further members that aren't given here. A pair of members is compared in the methods that have both. The methods disagree on it if two put it in opposite orders, each by more than any stated margin, and it's otherwise too close to tell if one is within that margin. Signs are counted likewise. A percentage is null where the mean size is within the margin. Agreement between methods doesn't show that they're right.", "quantities": [{"quantity": "log₁₀ K of exchange, with 12 outer waters", "methods_and_checks": ["Single points in def2-TZVPD and SMD water, with any CCSD(T) in a local approximation (DLPNO) and near its basis limit, on B3LYP-D4's structures and vibrations of the lowest forms that a learned potential proposed, at 25 °C. Any CCSD(T) has ωB97M-V's outer waters. All methods share their arrangements, which scatter by about 6 kJ/mol a solute, so small differences between members may be chance. We found too few measured constants of this sort to check it. As a rough guide, this is the check of our binding constants. Against 553 binding constants that were measured, or follow from measured constants, ωB97M-V's values with 12 outer waters were 2.5 powers of ten off on average (50% of their mean size), with a mean error of +1.8."], "members": [{"member": "n = 1", "note": "[Ge(OH)₅]⁻ + C₂H₂O₄ ⇌ [Ge(C₂O₄)(OH)₃(H₂O)]⁻ + H₂O.", "ωB97M-V": 11.4, "PBE0-D3(BJ)": 11.1, "r²SCAN-D4": 10.6, "CCSD(T)": 10.0}, {"member": "n = 2", "note": "[Ge(C₂O₄)(OH)₃(H₂O)]⁻ + C₂H₂O₄ ⇌ [Ge(C₂O₄)₂(OH)(H₂O)]⁻ + 2 H₂O.", "ωB97M-V": 5.1, "PBE0-D3(BJ)": 6.3, "r²SCAN-D4": 3.8, "CCSD(T)": 5.7}], "agreement": {"margin": 0.5, "all methods": {"on_each_member's_sign": {"agree": 2, "disagree": 0}, "on_each_pair's_order": {"agree": 1, "disagree": 0}}, "PBE0-D3(BJ) against ωB97M-V": {"on_each_member's_sign": {"agree": 2, "disagree": 0}, "on_each_pair's_order": {"agree": 1, "disagree": 0}, "mean_difference": 0.45, "mean_absolute_difference_as_percent_of_the_mean_size": 9.1, "mean_absolute_difference_in_changes_between_members_as_percent_of_their_mean_size": 23.8}, "r²SCAN-D4 against ωB97M-V": {"on_each_member's_sign": {"agree": 2, "disagree": 0}, "on_each_pair's_order": {"agree": 1, "disagree": 0}, "mean_difference": -1.05, "mean_absolute_difference_as_percent_of_the_mean_size": 12.7, "mean_absolute_difference_in_changes_between_members_as_percent_of_their_mean_size": 7.9}, "CCSD(T) against ωB97M-V": {"on_each_member's_sign": {"agree": 2, "disagree": 0}, "on_each_pair's_order": {"agree": 1, "disagree": 0}, "mean_difference": -0.4, "mean_absolute_difference_as_percent_of_the_mean_size": 12.1, "mean_absolute_difference_in_changes_between_members_as_percent_of_their_mean_size": 31.7}}}, {"quantity": "log₁₀ K of exchange, with no outer waters", "methods_and_checks": ["Single points in def2-TZVPD and SMD water, with any CCSD(T) in a local approximation (DLPNO) and near its basis limit, on B3LYP-D4's structures and vibrations of the lowest forms that a learned potential proposed, at 25 °C. Each species' form was chosen by ωB97M-V, allowing for outer waters, and so needn't be its lowest without them, or in another method. We found too few measured constants of this sort to check it. As a rough guide, this is the check of our binding constants. Against 553 binding constants that were measured, or follow from measured constants, ωB97M-V's values with no outer waters were 9.3 powers of ten off on average (185% of their mean size), with a mean error of +9.3."], "members": [{"member": "n = 1", "note": "[Ge(OH)₅]⁻ + C₂H₂O₄ ⇌ [Ge(C₂O₄)(OH)₃(H₂O)]⁻ + H₂O.", "ωB97M-V": 12.6, "PBE0-D3(BJ)": 12.0, "r²SCAN-D4": 12.5, "LC-ωPBE-D3(BJ)": 12.4, "CCSD(T)": 11.3}, {"member": "n = 2", "note": "[Ge(C₂O₄)(OH)₃(H₂O)]⁻ + C₂H₂O₄ ⇌ [Ge(C₂O₄)₂(OH)(H₂O)]⁻ + 2 H₂O.", "ωB97M-V": 8.8, "PBE0-D3(BJ)": 9.2, "r²SCAN-D4": 8.6, "LC-ωPBE-D3(BJ)": 9.9, "CCSD(T)": 9.4}], "agreement": {"margin": 0.5, "all methods": {"on_each_member's_sign": {"agree": 2, "disagree": 0}, "on_each_pair's_order": {"agree": 1, "disagree": 0}}, "PBE0-D3(BJ) against ωB97M-V": {"on_each_member's_sign": {"agree": 2, "disagree": 0}, "on_each_pair's_order": {"agree": 1, "disagree": 0}, "mean_difference": -0.1, "mean_absolute_difference_as_percent_of_the_mean_size": 4.7, "mean_absolute_difference_in_changes_between_members_as_percent_of_their_mean_size": 26.3}, "r²SCAN-D4 against ωB97M-V": {"on_each_member's_sign": {"agree": 2, "disagree": 0}, "on_each_pair's_order": {"agree": 1, "disagree": 0}, "mean_difference": -0.15, "mean_absolute_difference_as_percent_of_the_mean_size": 1.4, "mean_absolute_difference_in_changes_between_members_as_percent_of_their_mean_size": 2.6}, "LC-ωPBE-D3(BJ) against ωB97M-V": {"on_each_member's_sign": {"agree": 2, "disagree": 0}, "on_each_pair's_order": {"agree": 1, "disagree": 0}, "mean_difference": 0.45, "mean_absolute_difference_as_percent_of_the_mean_size": 6.1, "mean_absolute_difference_in_changes_between_members_as_percent_of_their_mean_size": 34.2}, "CCSD(T) against ωB97M-V": {"on_each_member's_sign": {"agree": 2, "disagree": 0}, "on_each_pair's_order": {"agree": 1, "disagree": 0}, "mean_difference": -0.35, "mean_absolute_difference_as_percent_of_the_mean_size": 8.9, "mean_absolute_difference_in_changes_between_members_as_percent_of_their_mean_size": 50.0}}}, {"quantity": "the product's shortest bond from the centre to that ligand, in Å", "methods_and_checks": ["B3LYP-D4 in C-PCM water, with no outer waters. Each species' form was chosen by ωB97M-V, allowing for outer waters, and so needn't be its lowest without them, or in another method."], "members": [{"member": "n = 1", "note": "In [Ge(C₂O₄)(OH)₃(H₂O)]⁻.", "B3LYP-D4": 1.96}, {"member": "n = 2", "note": "In [Ge(C₂O₄)₂(OH)(H₂O)]⁻.", "B3LYP-D4": 1.904}]}]}